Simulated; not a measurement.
{"formula": "SrSI", "space_group": "C2/m", "property": "one free layer's structure and bands, and the energy to peel it off the crystal", "method": {"name": "r²SCAN+rVV10, with HSE06 for the gap that is marked so", "program": "dft", "known_error": "In our tests its exfoliation energies lay within the wide scatter of measurements for three crystals and 35% under the one measurement for a fourth, the gaps of 11 monolayers were on average a fifth narrower than tunnelling spectra give on a substrate (which itself narrows them), and the ionisation energies of three dichalcogenides were within 0.15 eV of the usual values on a substrate, so that with the narrow gaps their affinities came out 0.4 to 0.6 eV too large, while wide-gap BN's ionisation energy was 1.5 eV too small. Those tests were all without HSE06."}, "notes": ["Here k is in the reciprocal vectors of the layer's cell.", "The layer's other figures leave out spin–orbit coupling.", "The shortest contact between the crystal's layers is I–I.", "The layer was relaxed with about 14 Å of vacuum between its images, keeping its symmetry, and wasn't tested for distortions or unstable vibrations. Its cell is converged to about 0.3% by its stress, with any steps made between relaxations in fixed cells.", "The space group and the ground state are the bulk crystal's, as are the sizes of the errors in the later notes, though their warnings about the method hold for the layer too.", "The remaining notes are on the crystal's structure and ground state.", "The gap in r²SCAN+rVV10 is typically 20 to 30% too narrow, by our tests."], "caution": "Some of these results are doubtful; see the notes after them.", "structure": {"free_layer": {"layer_group_in_its_standard_setting": "c2/m11", "cell": {"a": 4.673, "b": 4.673, "gamma": 113.15}, "columns": ["element", "x", "y", "height_Å"], "atoms": [["Sr", 0.234, 0.766, -1.94], ["Sr", 0.766, 0.234, 1.94], ["S", 0.5898, 0.4102, -0.801], ["S", 0.4102, 0.5898, 0.801], ["I", 0.8745, 0.1255, -3.688], ["I", 0.1255, 0.8745, 3.688]], "relaxed_in": "r²SCAN+rVV10"}, "bulk_crystal": {"cell": {"a": 7.777, "b": 5.173, "c": 10.979, "beta": 104.99}, "sites": [["Sr", "4i", 0.1665, 0, 0.3176], ["S", "4i", 0.4376, 0, 0.5757], ["I", "4i", 0.254, 0, 0.8465]], "relaxed_in": "r²SCAN+rVV10", "starting_structure": "a calculated one from the Alexandria database"}}, "values": {"exfoliation_energy_meV_per_Å2": 10.3, "exfoliation_energy_meV_per_atom": 35, "layer_band_gap_eV": 2.98, "layer_gap_is_direct": true, "layer_valence_top_at": "k = (0.5, −0.5)", "layer_conduction_bottom_at": "k = (0.5, −0.5)", "layer_band_gap_hse06_eV": 3.75, "layer_band_gap_with_spin_orbit_eV": 2.96, "layer_ionisation_energy_eV": 6.62, "layer_electron_affinity_eV": 3.63, "layer_magnetic_order": "none", "layer_thickness_between_outermost_nuclei_Å": 7.38, "layer_strain_when_freed_percent": {"least": -0.5, "greatest": 0.3}, "layer_spacing_in_the_crystal_Å": 10.61, "shortest_contact_between_layers_Å": 4.26}, "ground_state": {"method": "r²SCAN+rVV10", "program": "dft", "energy_above_hull_meV_per_atom": 34, "magnetic_order": "none"}, "notes_on_the_results": {"notes": ["Where the edges lie is less sure than the gap, since other valleys may come close.", "In HSE06, by the DFT code, at the same positions and without spin–orbit coupling, the layer's gap is 3.75 eV, direct or nearly so. The crystal's gap in HSE06 is 3.68 eV.", "In the DFT code's r²SCAN+rVV10, the layer's gap is 2.96 eV with spin–orbit coupling and 2.98 eV without."]}, "run_times": {"this_property": ["r²SCAN+rVV10 single point, 9 runs (6 atoms): from 5 s (25 k-points, cell with vacuum) to 11 s (75 k-points) on 4 vCPUs (AMD EPYC), summing to 69 s.", "r²SCAN+rVV10 relaxation in a fixed cell, 4 runs (6 atoms, 25 k-points, cell with vacuum): from 7 s (4 steps) to 11 s (6 steps) on 4 vCPUs (AMD EPYC), summing to 38 s.", "r²SCAN+rVV10 single point with band energies, 2 runs (6 atoms, 25 k-points, bands at 58 k-points, cell with vacuum): 8 to 11 s each on 16 vCPUs (AMD EPYC).", "r²SCAN+rVV10 single point with band energies, 2 runs (6 atoms, 25 k-points, bands at 10 k-points, cell with vacuum): 8 to 13 s each on 4 vCPUs (AMD EPYC).", "HSE06 single point with band energies, 2 runs (6 atoms): 11 s (42 k-points, bands at 3 k-points) and 14 s (25 k-points, bands at 2 k-points, cell with vacuum) on 16 vCPUs (AMD EPYC).", "r²SCAN+rVV10+SOC single point with band energies (6 atoms, 21 k-points, bands at 12 k-points, cell with vacuum): 9 s on 16 vCPUs (AMD EPYC).", "Together these used 23 vCPU-minutes."]}}